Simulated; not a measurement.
{"formula": "Ca5Ag2N2", "space_group": "C2/m", "property": "orbital make-up of the electronic states", "method": {"name": "r²SCAN+rVV10, with Löwdin's projections of the states", "program": "our DFT code", "known_error": "In our tests on 61 crystals, our DFT code and VASP agreed within 0.05 eV on a centre and 1 point on a share nine times in ten, but another choice of orbitals often changes a share by 10 to 60% of itself, and typically moves a centre by 0.1 eV, or by 0.3 for an early metal's d and 0.7 for a metal's p."}, "notes": ["Our DFT code projects the states on free atoms' orbitals, made orthogonal by Löwdin's method, and our own script averages over energy, so counts and shares are approximate.", "A shell's centre is the mean energy of the middle 80% of its filled states, over all its element's atoms, and its marks are the means around their 10% and 90% points. Its count includes its share of the bonds, so a formally empty shell has one too.", "What a shell has below the lowest energy that is counted, as in the 2s bands of N, O and F, is left out, so its count can be short.", "Energies are from the Fermi level, and states are counted down to −12 eV. A shell may have gaps between its marks, so its centre is a mean and needn't be a level. Weight in a distant band can pull a mark far out, and the centre too.", "Densities of states are of both spins, and are converged to about 5%, except beside narrow peaks and in dips. Those at the Fermi level are averaged over about 0.1 eV, so beside a steep edge they take in its tail.", "The empty d shell of Ca is projected on for the shares, and not for the counts.", "The d shell of Ca is wide enough to take in part of the neighbours' states, so its weight at the Fermi level can be too high."], "caution": "Some of these results are doubtful; see the notes after them.", "structure": {"cell": {"a": 14.441, "b": 4.509, "c": 6.901, "beta": 95.25}, "sites": [["Ca", "2a", 0, 0, 0], ["Ca", "4i", 0.1316, 0, 0.5893], ["Ca", "4i", 0.3229, 0, 0.9808], ["Ag", "4i", 0.4743, 0, 0.6806], ["N", "4i", 0.1578, 0, 0.9071]], "relaxed_in": "r²SCAN+rVV10", "starting_structure": "a calculated one from the Alexandria database"}, "values": {"filled_shells": {"Ag 4d": {"electrons_per_atom": 9.9, "centre_eV": -5.03, "lower_mark_eV": -5.7, "upper_mark_eV": -4.5}, "N 2p": {"electrons_per_atom": 4.9, "centre_eV": -1.72, "lower_mark_eV": -2.5, "upper_mark_eV": -1.2}}, "states_at_the_fermi_level_per_eV_per_atom": 0.25, "mean_states_per_eV_per_atom_in_ranges_from_the_fermi_level": {"−1.5 to 0 eV": 0.5, "−0.3 to 0 eV": 0.31, "0 to 0.3 eV": 0.28, "0 to 1.5 eV": 0.45}, "shares_at_the_fermi_level_percent": {"Ca 3d": 37, "N 2p": 14, "Ag 4d": 1, "the rest": 48}, "states_at_the_fermi_level_per_eV_per_atom_of_its_element": {"Ca 3d": 0.17, "Ag 4d": 0.014, "N 2p": 0.16}}, "ground_state": {"method": "r²SCAN+rVV10", "program": "our DFT code", "energy_above_hull_meV_per_atom": 142, "magnetic_order": "none"}, "notes_on_the_results": {"notes": ["Within 1.5 eV of the Fermi level the density of states, per eV and atom and averaged over about 0.1 eV, is highest (1.88) at −1.45 eV. It stays above half of that from −1.73 to −1.23 eV, which reaches beyond those 1.5 eV. Within 1.5 eV of the Fermi level it is lowest (0.043) at −0.95 eV.", "The rest of the states lies in shells that aren't named, such as most elements' outer s, or in no orbital, as between the atoms. At the Fermi level it is so large that the named shells are a poor description. Most metals' empty p shells aren't projected on, so their neighbours' counts and shares take in part of that weight."]}, "run_times": {"this_property": ["Our DFT code, r²SCAN+rVV10 single point with density of states, 2 runs (9 atoms, 320 k-points, 2,250-point k-mesh for the density of states): 32 to 71 s each on 16 vCPUs.", "Of these, the runs added for the analysis of the shells (methods run: r²SCAN+rVV10) used 19 vCPU-minutes.", "Of these, the runs added for the analysis of the Fermi level (methods run: r²SCAN+rVV10) used 8.5 vCPU-minutes.", "A calculation may also rest on runs that weren't added for it."]}}